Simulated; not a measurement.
{"formula": "C20H20CoN2O8", "space_group": "P-1", "property": "band gap and magnetic moments under pressure", "method": {"name": "r²SCAN+rVV10, from cells of slightly less and more volume with the shape and atoms relaxed, at 0 K", "program": "dft", "known_error": "In our tests of r²SCAN on nine mostly stiff crystals without moments, the gap's dE/d ln V was on average 1.0 eV from the measured one and its dE/dP 7 meV per GPa, though a soft crystal's error per GPa can be many times that, and those tests say nothing of a magnet's slopes."}, "notes": ["Its molecules, chains or layers are only weakly bound to one another, so the modulus, and any slope per GPa, is rough.", "The remaining notes are on the crystal's structure and ground state.", "Without a U, the gap in r²SCAN+rVV10 of a compound with moments on an open d shell can be several times too narrow.", "r²SCAN+rVV10 can choose the wrong magnetic order, or give one to a crystal that really has none."], "caution": "Some of these results are doubtful; see the notes after them.", "structure": {"cell": {"a": 5.604, "b": 7.963, "c": 10.545, "alpha": 105.79, "beta": 96.35, "gamma": 98.38}, "sites": [["N", "2i", 0.0036, 0.1942, 0.1842], ["H", "2i", 0.1299, 0.7733, 0.3893], ["H", "2i", 0.1309, 0.9891, 0.6071], ["H", "2i", 0.2375, 0.5589, 0.2482], ["H", "2i", 0.2563, 0.2398, 0.945], ["H", "2i", 0.3188, 0.7344, 0.8786], ["H", "2i", 0.3305, 0.5173, 0.6673], ["H", "2i", 0.3267, 0.1441, 0.2674], ["H", "2i", 0.3406, 0.3512, 0.4884], ["H", "2i", 0.3846, 0.5436, 0.1064], ["H", "2i", 0.4511, 0.111, 0.9289], ["Co", "1a", 0, 0, 0], ["C", "2i", 0.0019, 0.4372, 0.4343], ["C", "2i", 0.1274, 0.7184, 0.1249], ["C", "2i", 0.1752, 0.7115, 0.795], ["C", "2i", 0.1818, 0.5903, 0.6739], ["C", "2i", 0.184, 0.2218, 0.2866], ["C", "2i", 0.1898, 0.3397, 0.4111], ["C", "2i", 0.2935, 0.8706, 0.4371], ["C", "2i", 0.2925, 0.9925, 0.5595], ["C", "2i", 0.3204, 0.6351, 0.1873], ["C", "2i", 0.5035, 0.8773, 0.3773], ["O", "2i", 0.0886, 0.36, 0.8964], ["O", "2i", 0.2055, 0.8607, 0.0975], ["O", "2i", 0.3257, 0.1493, 0.9815], ["O", "2i", 0.4698, 0.2399, 0.7394]], "relaxed_in": "r²SCAN+rVV10", "starting_structure": "a measured one from the Crystallography Open Database"}, "values": {"gap_slope_with_pressure_meV_per_GPa": -34.2, "gap_slope_with_log_volume_eV": 0.7, "least_direct_gap_slope_with_log_volume_eV": 0.66, "log_moment_slope_with_log_volume": -0.05, "hydrostatic_bulk_modulus_GPa": 20.5}, "ground_state": {"method": "r²SCAN+rVV10", "program": "dft", "energy_above_hull_meV_per_atom": 193, "band_gap_eV": 1.32, "magnetic_order": "antiferromagnetic"}, "notes_on_the_results": {"notes": ["With 2% less and more volume (steps of 0.02 in ln V), and the shape and atoms relaxed, in the same magnetic order, the pressure changes by +0.45 and −0.37 GPa, which is a bulk modulus of 20.5 GPa. Each 1% of volume changes a by 0.43%, b by 0.53% and c by 0.10%, and the angles too.", "The r²SCAN+rVV10 gap changes by −16 meV when squeezed and by +12 meV when stretched, so dE/d ln V is 0.70 eV and dE/dP is −34.2 meV per GPa.", "The least direct gap changes by −15 meV when squeezed and by +12 meV when stretched, so its dE/d ln V is 0.66 eV and its dE/dP is −32.1 meV per GPa.", "The integral of the spin density's size, which is 0.06 μB per atom, changes by +0.10% when squeezed and by −0.08% when stretched, so d ln m/d ln V is −0.05.", "A slope of under 1 eV in the volume is within the method's error, so even its sign is unsure.", "The remaining notes are on the crystal's structure and ground state.", "Its volume ends 6% smaller than in the measured structure from which it began. The calculation leaves out thermal and zero-point expansion."]}, "run_times": {"this_property": ["r²SCAN+rVV10 relaxation in a fixed cell, 11 runs (102 atoms, 48 k-points, spin-polarised): from 1.9 min (4 steps) to 4.8 min (11 steps) on 16 vCPUs (AMD EPYC), summing to 37 min.", "r²SCAN+rVV10 single point with band energies, 3 runs (102 atoms, 48 k-points, bands at 64 k-points, spin-polarised): 1.9 to 2.9 min each on 16 vCPUs (AMD EPYC), summing to 6.7 min.", "Together these used 12 vCPU-hours."]}}